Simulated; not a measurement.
{"formula": "RbAg2TeBr8", "space_group": "P-1", "property": "relaxed structure and formation energy", "method": {"name": "r²SCAN+rVV10", "program": "dft", "known_error": "On compounds with a large volume per atom in our tests, it missed measured formation enthalpies by 0.06 eV per atom and volumes by 1.7% on average. Its competing phases and elements may have used any of our builds. Put on one zero, their energies agreed within 0.13 meV per atom in nine of ten, but about one magnetic run in fifty ended in another state."}, "notes": ["The values with spin–orbit coupling rest on a further run, with no atom moved and the spins started along c. All the others leave it out.", "The hull is built from a list of measured and predicted phases of these elements, in the same method. Most of those were relaxed by a learned potential and then loosely by DFT, which in a few left the potential's cell as it was.", "In our tests the cohesive energies of 22 transition metals missed by 0.4 eV per atom on average, and a compound carries its elements' errors in proportion.", "A label such as Br1 counts that element's sites, in the structure's order.", "The formation energy is relative to bcc Rb, fcc Ag, trigonal Te and solid Br₂.", "Our list of phases has no other structure of this formula, so none was compared.", "Its gap is called direct or indirect in the zone of the magnetic cell, which is twice as large as the crystal's primitive cell and folds its bands.", "r²SCAN+rVV10 can choose the wrong magnetic order, or give one to a crystal that really has none."], "caution": "Some of these results are doubtful; see the notes after them.", "values": {"formation_energy_eV_per_atom": -0.626, "energy_above_hull_meV_per_atom": 57, "cohesive_energy_eV_per_atom": 2.42, "band_gap_eV": 0.1, "gap_is_direct": false, "least_direct_gap_eV": 0.28, "density_g_per_cm3": 4.71, "volume_Å3_per_atom": 31.38, "magnetic_order": "antiferromagnetic", "kind_of_order_is_decided_in_this_method": true, "net_moment_μB_per_formula_unit": 0.0, "formation_energy_with_spin_orbit_eV_per_atom": -0.621, "band_gap_with_spin_orbit_eV": 0.09, "dimensions_of_bonding": 3, "is_polar": false, "nearest_neighbours_Å": {"Ag–Br": 2.62, "Te–Br": 2.7, "Rb–Br": 3.38}, "neighbours": {"Rb": "10 Br at 3.38 to 3.95 Å", "Ag": "5 Br at 2.62 to 2.99 Å", "Te": "6 Br (2 at 2.70, 2 at 2.71 and 2 at 2.75 Å) [TeBr₆ octahedron, angles 87 to 93°]", "Br1": "1 Te at 2.75 Å, 1 Ag at 2.99 Å (Te–Br–Ag 109°) and 2 Rb at 3.74 and 3.86 Å", "Br2": "1 Te at 2.70 Å, 1 Ag at 2.90 Å (Te–Br–Ag 84°) and 1 Rb at 3.38 Å", "Br3": "1 Ag at 2.67 Å and 1 Te at 2.71 Å (Ag–Br–Te 88°)", "Br4": "2 Ag at 2.62 and 2.72 Å (93° apart) and 2 Rb at 3.52 and 3.95 Å"}, "shortest_distances_of_other_pairs_Å": {"Ag–Ag": 3.87}, "lowest_mixture_of_other_formulas": [{"formula": "Ag3Br4", "space_group": "C2/m", "share_of_atoms": 0.389, "formation_energy_eV_per_atom": -0.397, "structure_is_by_analogy": true}, {"formula": "Rb2TeBr6", "space_group": "I4/m", "share_of_atoms": 0.375, "formation_energy_eV_per_atom": -1.188, "structure_is_from": "the Materials Project"}, {"formula": "TeBr4", "space_group": "C2/c", "share_of_atoms": 0.208, "formation_energy_eV_per_atom": -0.4, "structure_is_from": "the Materials Project"}, {"formula": "Br2", "share_of_atoms": 0.028}], "energy_above_that_mixture_meV_per_atom": 57}, "structure": {"cell": {"a": 6.749, "b": 6.577, "c": 8.904, "alpha": 76.37, "beta": 80.72, "gamma": 81.47}, "sites": [["Rb", "1a", 0, 0, 0], ["Ag", "2i", 0.4705, 0.5326, 0.2134], ["Te", "1g", 0, 0.5, 0.5], ["Br", "2i", 0.0826, 0.5465, 0.7813], ["Br", "2i", 0.1858, 0.8406, 0.345], ["Br", "2i", 0.3633, 0.2621, 0.4786], ["Br", "2i", 0.4911, 0.2145, 0.0621]], "relaxed_in": "r²SCAN+rVV10", "before_relaxation": {"source": "a calculated one from the Alexandria database", "space_group": "P-1", "cell": {"a": 6.859, "b": 7.152, "c": 9.702, "alpha": 71.46, "beta": 81.52, "gamma": 84.24}, "sites": [["Rb", "1a", 0, 0, 0], ["Ag", "2i", 0.4403, 0.494, 0.2012], ["Te", "1g", 0, 0.5, 0.5], ["Br", "2i", 0.1459, 0.4954, 0.7512], ["Br", "2i", 0.2502, 0.7807, 0.326], ["Br", "2i", 0.287, 0.2246, 0.4536], ["Br", "2i", 0.4998, 0.2218, 0.0564]]}}, "notes_on_the_results": {"notes": ["DFT reaches this structure both by itself and after a learned potential has taken the relaxation's first steps. No distortion of lower symmetry was looked for, except any that an order of spins or orbitals brings, so the crystal may be unstable against one.", "The crystal's relaxation moved far from the starting structure.", "Through its 5 Br, Ag shares edges with 1 Ag and 1 Te, and a corner with 1 Te. Through its 6 Br, Te shares edges with 2 Ag, and corners with 2 Ag. That count leaves out Rb.", "Spin–orbit coupling changes the gap by at most a third, and on average narrows the direct gaps by under a third of the least one, so the bands are taken not to be inverted by it.", "In r²SCAN+rVV10, a gap as narrow as this crystal's is often half the real one, or less."]}, "run_times": {"relaxation_and_ground_state": ["The learned potential PET-MAD, first guess at the structure, which DFT may not use (12 atoms): 16 s on 4 vCPUs (AMD EPYC).", "r²SCAN+rVV10 single point, 25 runs: from 6 s (12 atoms, 60 k-points, light settings) to 69 s (24 atoms, 128 k-points, spin-polarised) on 16 vCPUs (Intel Xeon), summing to 11 min.", "r²SCAN+rVV10 relaxation, 4 runs (12 atoms, spin-polarised): from 15 s (48 k-points, 2 steps) to 69 s (120 k-points, 8 steps) on 16 vCPUs (Intel Xeon), summing to 2.5 min.", "r²SCAN+rVV10 single point with band energies, 3 runs (24 atoms, spin-polarised): from 45 s (18 k-points, bands at 16 k-points) to 2.7 min (128 k-points, bands at 132 k-points) on 16 vCPUs (Intel Xeon), summing to 5.8 min.", "r²SCAN+rVV10+SOC single point with band energies, 2 runs (24 atoms, 18 k-points): 77 s (bands at 16 k-points) and 95 s (with a search for the band edges over many further k-points) on 16 vCPUs (Intel Xeon).", "Together these used 6.0 vCPU-hours."]}}